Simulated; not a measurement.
{"formula": "ScIr6Ga5", "space_group": "Cmmm", "property": "plasma frequency and Fermi velocity", "method": {"name": "r²SCAN", "program": "The DFT code and BoltzTraP2 26.3.1", "known_error": "In our tests on 28 metals, its plasma frequencies missed the measured ones by 13% in the median and were mostly too high, most of all in the magnets Fe and FeSn, at 1.7 and 2.6 times the measured."}, "notes": ["BoltzTraP2 interpolated the bands from 3860 irreducible k-points. The sums over the Fermi surface are at 300 K, without spin–orbit coupling. The plasma frequency is Drude's, unscreened. All electrons are taken to have one mean free path λ, which isn't calculated. Correlations that make electrons heavier are left out."], "structure": {"cell": {"a": 4.309, "b": 12.909, "c": 6.133}, "sites": [["Sc", "2a", 0, 0, 0], ["Ir", "4l", 0, 0.5, 0.2627], ["Ir", "8n", 0, 0.1713, 0.2534], ["Ga", "2d", 0, 0, 0.5], ["Ga", "4i", 0, 0.3371, 0], ["Ga", "4j", 0, 0.3345, 0.5]], "relaxed_in": "r²SCAN", "starting_structure": "a calculated one from the Alexandria database"}, "values": {"plasma_frequency_eV": 3.69, "rms_fermi_velocity_1e5_m_per_s": 5.1, "resistivity_times_mean_free_path_1e-16_ohm_m2": 22.7, "lowest_plasma_frequency_eV": 3.41, "highest_plasma_frequency_eV": 4.07, "resistivity_times_mean_free_path_along_best_axis_1e-16_ohm_m2": 20.6, "resistivity_times_mean_free_path_along_worst_axis_1e-16_ohm_m2": 27.8}, "ground_state": {"method": "r²SCAN", "program": "dft", "energy_above_hull_meV_per_atom": 8, "magnetic_order": "none"}, "notes_on_the_results": {"notes": ["The plasma frequency is 4.07 eV along a, 3.57 along b and 3.41 along c, with a root mean square of 3.69. On their own k-mesh, these sums have 0.29 states per eV and atom at the Fermi level.", "The resistivity times λ is 20.6 × 10⁻¹⁶ Ω m² along a, 21.0 along c and 27.8 along b, with a harmonic mean of 22.7."]}, "run_times": {"this_property": ["r²SCAN single point with band energies, 13 runs (12 atoms, 270 k-points): from 9 s (bands at 88 k-points) to 31 s (bands at 965 k-points) on 16 vCPUs (AMD EPYC), summing to 4.3 min.", "BoltzTraP2, band interpolation and Boltzmann transport, 4 runs (12 atoms, 8 bands): from 9 s (516 irreducible k-points) to 17 s (1,368 irreducible k-points) on 4 vCPUs (AMD EPYC), summing to 51 s.", "BoltzTraP2, band interpolation and Boltzmann transport (12 atoms, 8 bands, 3,860 irreducible k-points): 64 s on 32 vCPUs (AMD EPYC).", "Together these used 1.8 vCPU-hours."]}}